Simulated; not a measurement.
{"formula": "ScB2", "space_group": "P6/mmm", "property": "relaxed structure and ground state", "method": {"name": "BLYP", "program": "dft", "in_general": "The crystal is relaxed with density functional theory in a plane-wave PAW code, using BLYP, a GGA functional, with spin. DFT starts from a learned potential's guess (PET-MAD or PET-OMat) where that lies near the starting structure, and from the starting structure too where the guess goes far. A few collinear magnetic orders are tried wherever a moment survives, and the relaxation keeps the starting symmetry unless such an order lowers it. All this is at 0 K, for perfectly ordered crystals, without zero-point energy, spin–orbit coupling, a Hubbard U or long-range dispersion forces."}, "values": {"volume_Å3_per_atom": 10.28, "density_g_per_cm3": 3.58, "formation_energy_eV_per_atom": -0.811, "band_gap_eV": 0.0, "magnetic_order": "none"}, "structure": {"cell": {"a": 3.155, "c": 3.577}, "sites": [["Sc", "1a", 0, 0, 0], ["B", "2d", "1/3", "2/3", 0.5]], "relaxed_in": "BLYP", "starting_structure": "a measured one from the Crystallography Open Database", "before_relaxation": {"space_group": "P6/mmm", "cell": {"a": 3.15, "c": 3.52}, "sites": [["Sc", "1a", 0, 0, 0], ["B", "2d", "1/3", "2/3", 0.5]]}}, "measured": ["Measured at an unlisted temperature: a = 3.150 Å and c = 3.520 Å (Inorganic Materials (USSR) 3, 1304, 1967; COD 1510831). The relaxed volume is 1.9% larger."], "notes_on_the_results": {"notes": ["Relaxed ScB₂: space group P6/mmm, 3 atoms in the primitive cell, 10.28 Å³ per atom, 3.58 g/cm³", "Neighbours: Sc has 12 B at 2.55 Å and 8 Sc (6 at 3.16 and 2 at 3.58 Å). B has 3 B at 1.82 Å and 6 Sc at 2.55 Å.", "Formation energy: −0.811 eV per atom, from hcp Sc (space group P6_3/mmc) and α-rhombohedral B (space group R-3m).", "Magnetism: no moments. No lower state came from starting with parallel spins.", "Band gap (BLYP): none, so it is a metal. The density of states at the Fermi level, averaged over about 0.1 eV, is 0.32 per eV per atom."]}, "run_times": {"this_calculation": ["BLYP single point, 4 runs (3 atoms): from 1 s (448 k-points, spin-polarised) to 2 s (1,210 k-points, spin-polarised, light settings) on 4 vCPUs (AMD EPYC), summing to 5 s.", "BLYP relaxation, 2 runs (3 atoms, 5 steps): 9 s (1,584 k-points) and 9 s (8,379 k-points) on 4 vCPUs.", "BLYP single point with band energies (3 atoms, 1,617 k-points, bands at 492 k-points): 3 s on 4 vCPUs (Intel Xeon).", "Together these used 1.7 vCPU-minutes."]}}